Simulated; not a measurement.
{"formula": "TlSr2NbO6", "space_group": "P2_1/c", "property": "spin–orbit splittings at the band edges", "method": {"name": "r²SCAN with spin–orbit coupling", "program": "dft", "known_error": "In our tests on 11 semiconductors with no atom heavier than tellurium, r²SCAN's split-off energies were typically 5% under the measured ones (in Carrier and Wei, arXiv:cond-mat/0403409), while its gaps are usually too narrow, and its spin splittings have had only one test against measurement (Sakano et al., arXiv:1205.3005)."}, "notes": ["The bands, and so the gap, were made self-consistent with spin–orbit coupling, with no atom moved.", "The crystal has an inversion, which with time reversal keeps every level twofold, so no band's spins are split.", "Coordinates of k are in the reciprocal axes of the conventional cell.", "The remaining notes are on the crystal's structure and ground state.", "The gap in r²SCAN is typically 20 to 30% too narrow, by our tests."], "structure": {"cell": {"a": 5.784, "b": 5.892, "c": 10.04, "beta": 125.1}, "sites": [["Tl", "2a", 0, 0, 0], ["Sr", "4e", 0.2585, 0.0424, 0.749], ["Nb", "2d", 0.5, 0, 0.5], ["O", "4e", 0.1815, 0.0275, 0.2661], ["O", "4e", 0.265, 0.6928, 0.0414], ["O", "4e", 0.3581, 0.2251, 0.0479]], "relaxed_in": "r²SCAN", "starting_structure": "a calculated one from the Alexandria database"}, "values": {"r²SCAN_gap_without_the_coupling_eV": 2.59, "r²SCAN_gap_with_the_coupling_eV": 2.58, "valence_top_at": "zone-boundary point k = (0.5, 0, 0)", "conduction_bottom_at": "Γ", "valence_spin_splitting_meV": 0, "valence_spin_splitting_coefficient_α_eV_Å": 0, "conduction_spin_splitting_meV": 0, "conduction_spin_splitting_coefficient_α_eV_Å": 0}, "ground_state": {"method": "r²SCAN", "program": "dft", "energy_above_hull_meV_per_atom": 0, "magnetic_order": "none"}, "notes_on_the_results": {"notes": ["Without the coupling, neither edge is a threefold level that lies clear of the other bands, so no split-off energy is given."]}, "run_times": {"this_property": ["r²SCAN+SOC single point with band energies (20 atoms, 36 k-points, with a search for the band edges over many further k-points): 15 s on 16 vCPUs (AMD EPYC)."]}}